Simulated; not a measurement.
{"subject": "Diffusion of one Cl adatom on W(110)", "series": ["Adatoms on W(110), in which the adatom changes", "Cl adatoms on metals' bcc (110) faces, in which the substrate's metal changes"], "substrate": "The cell has W₆₄ and one adatom, in 10.95 × 10.95 Å at 109°, and is 22.2 Å high. It was cut from the bcc crystal (a = 3.162 Å in r²SCAN+rVV10), with close-packed rows along x, and its lowest 32 atoms are held. The clean slab was relaxed in each semilocal method, also from one random shake, which found nothing lower by over 0.02 eV. No other reconstruction was tried, whatever the real face does.", "method": {"r²SCAN+rVV10": "Plane-wave PAW in the DFT code, with a cutoff of 450 eV (the middle of a smooth one), 3 × 3 k-points centred on Γ, Gaussian smearing of 0.15 eV extrapolated to zero, and a dipole correction. Sites and saddles were run without spin, unless a test of each found a lower magnetic state. Each site and saddle is converged to 0.03 eV/Å on DFT's own forces, and each saddle's DFT curvature along its path is negative or nearly zero, unless a doubt says otherwise. Forces had an SCF tolerance of 1e-6 eV an atom, which is looser than the default. Each energy had the default, and the program's search for lower electronic states.", "PBEsol": "Converged in the same way at its own lattice constant (-0.2%), with a cutoff of 420 eV. r²SCAN+rVV10's points didn't give its barriers, so it had a search of its own, from those paths.", "RPBE": "Converged in the same way at its own lattice constant (+1.1%), with a cutoff of 420 eV. r²SCAN+rVV10's points didn't give its barriers, so it had a search of its own, from those paths.", "search": "The learned potential PET-MAD-S v1.6.0, corrected to this case's 12 r²SCAN+rVV10 points, proposed the structures. From 6 unlike places it found 2 sites and traced 4 paths between sites. Exchange with the surface's atoms isn't covered. Every energy here is DFT's, but which sites a saddle joins, and the stability of each point in other directions, rest on that corrected potential.", "left_out": "The energies have no zero-point or thermal part, and no spin–orbit coupling. The cell is neutral, and the surface has no defects but those named."}, "known_errors": ["Against 87 measured barriers on flat faces, mostly of metals, r²SCAN+rVV10's median error is 26% (0.08 eV), more often too high than too low, which misses our mark of 20%. Between cases that share an adatom or a substrate and differ by over 0.1 eV, it has the right order in 169 of 186 pairs, with a mean error of 47% of the mean difference. The measurements have errors too, and those of different laboratories sometimes differ severalfold. On the 67 that all three have, the median errors are 25% in r²SCAN+rVV10, 26% in PBEsol and 19% in RPBE.", "Against 26 measured adsorption energies of metal atoms, nearly all on metals, r²SCAN+rVV10's median error is 26% (0.53 eV; always guessing the measured median gives 15%), and it binds too strongly in 21. That misses our mark of 10%.", "A harder search from other starts, begun on another potential, was made for 24 random cases of this sort. It changed none of 31 barriers by over 0.03 eV, and 2 more had a value in only one of the searches. Rearranged structures are only met by chance, and it met one over 0.1 eV below the usual search's lowest in 1 of those cases. In one its lowest site was 1.6 eV (20%) higher.", "In 15 random cases on flat metals, two more layers with a finer k-mesh and more vacuum changed barriers by a mean of 0.01 eV (2% of their mean size) and at most 0.03 eV, and adsorption energies by a mean of 0.04 eV (1% or less of their mean size) and at most 0.14 eV. In 1 case the larger cell gave no barrier. In one more the two cells' lowest sites were unlike structures, 2.8 eV apart.", "In 11 random cases on flat metals, a wider cell changed barriers by a mean of 0.01 eV (3% of their mean size) and at most 0.07 eV, and adsorption energies by a mean of 0.04 eV (1% of their mean size) and at most 0.11 eV. In one more the two cells' lowest sites were unlike structures, 1.1 eV apart."], "meanings": "An adsorption energy is from the clean slab and the free atom, and is negative where the atom binds. A barrier for hopping is the highest saddle on the lowest route that was found from the adatom's lowest site to a copy of it, less that site's energy. A structure counts as rearranged, and not as a site, if an atom of the slab has left its place, or if the adatom lies over 2 Å below where it would touch the slab from above (by covalent radii).", "energies_eV": {"barrier for hopping, in the easiest direction": {"r²SCAN+rVV10": 0.22, "PBEsol": 0.218, "RPBE": 0.127}, "adsorption energy": {"r²SCAN+rVV10": -4.433, "PBEsol": -4.512, "RPBE": -3.729}}, "agreement_between_methods": ["The barrier for hopping spans 0.093 eV among these 3 methods, or 49% of their mean size.", "The adsorption energy spans 0.783 eV among these 3 methods, or 19% of their mean size.", "The separate search in PBEsol found the directions unlike, with a barrier of 0.239 eV in any but the easiest.", "The separate search in RPBE found the directions unlike, with a barrier of 0.212 eV in any but the easiest.", "They agree on the sign of each energy that more than one of them gives."], "rates_per_second": {"about": "At 25, 100, 250 and 400 °C, for crossing one copy of that saddle from the site that its barrier counts from, by transition-state theory with no tunnelling or recrossing. Every method takes r²SCAN+rVV10's prefactors, which treat the adatom alone, on a held slab, as a quantum harmonic oscillator. The prefactors haven't been checked against measurements, and an error of 0.1 eV in a barrier changes a rate 49-fold at 25 °C and 5.6-fold at 400 °C.", "hopping, in the easiest direction": {"prefactor": "4.2e12, 4.2e12, 4.2e12, 4.2e12 (from vibrations of 4.3, 4.6 and 7.6 THz at the site, and 4.6 and 7.9 THz across the saddle)", "note": "The barrier is under 3 kT from 250 °C in RPBE. The motion is then no longer by separate hops, and the rate is only a scale.", "r²SCAN+rVV10": "8.1e8, 4.5e9, 3.2e10, 9.4e10", "PBEsol": "8.7e8, 4.8e9, 3.3e10, 9.8e10", "RPBE": "3.0e10, 8.1e10, 2.5e11, 4.7e11", "fastest_over_slowest": "37, 18, 7.9, 5"}}, "routes_in_r²SCAN+rVV10": {"barrier for hopping, in the easiest direction": "Routes of this height span the whole plane. On the corrected potential one of them has 2 moves, of 1.4 and 1.8 Å, and advances by (2.7, 0.0) Å."}, "sites_and_saddles_in_r²SCAN+rVV10": {"lowest site": {"place": "a threefold site", "nearest_neighbours_A": "1 W at 2.48, 2 W at 2.58", "height_over_the_clean_slab's_outermost_atom_A": 1.92, "most_displaced_atom_of_the_slab": "W, by 0.08 Å", "adatom's_Bader_charge_e": -0.63, "adatom's_Hirshfeld_moment_muB": 0.0, "change_in_the_work_function_eV": -0.14, "atoms_around_the_adatom_A": "Cl 0.00 0.00 0.00; W -1.31 0.93 -1.89; W -0.33 -1.73 -1.89; W 1.52 0.88 -1.89; W 2.45 -1.73 -1.92; W 0.57 3.48 -1.93; W -3.09 -1.70 -1.93; W 0.57 -0.40 -4.06"}, "saddle of the hop": {"energy_over_the_lowest_site_eV": 0.22, "place": "a short bridge", "nearest_neighbours_A": "2 W at 2.49", "height_over_the_clean_slab's_outermost_atom_A": 2.11, "most_displaced_atom_of_the_slab": "W, by 0.07 Å", "adatom's_Bader_charge_e": -0.61, "adatom's_Hirshfeld_moment_muB": 0.0, "change_in_the_work_function_eV": -0.05, "adatom's_rough_share_of_the_motion_along_the_path": 0.99, "atoms_around_the_adatom_A": "Cl 0.00 0.00 0.00; W 0.50 -1.31 -2.06; W -0.48 1.32 -2.06; W -2.31 -1.30 -2.13; W 2.32 1.31 -2.13; W -3.20 1.29 -2.12; W 3.21 -1.28 -2.12"}}, "in_the_other_searches": {"PBEsol": {"lowest site": {"place": "a threefold site", "nearest_neighbours_A": "1 W at 2.45, 2 W at 2.55", "size_of_the_adatom's_moment_muB": 0.0}, "saddle of the easiest hop": {"place": "a short bridge", "nearest_neighbours_A": "2 W at 2.47", "size_of_the_adatom's_moment_muB": 0.0}}, "RPBE": {"lowest site": {"place": "a threefold site", "nearest_neighbours_A": "1 W at 2.51, 2 W at 2.64", "size_of_the_adatom's_moment_muB": 0.0}, "saddle of the easiest hop": {"place": "a short bridge", "nearest_neighbours_A": "2 W at 2.53", "size_of_the_adatom's_moment_muB": 0.0}}}, "clean_surface": {"work_function_eV": {"r²SCAN+rVV10": 4.98, "PBEsol": 4.91, "RPBE": 4.67}, "top_layer's_d_band_centre_from_the_Fermi_level_eV": {"r²SCAN+rVV10": {"W": 0.0}}}, "free_atom": {"moment_muB": {"r²SCAN+rVV10": 1.0, "PBEsol": 1.0, "RPBE": 1.0}}, "run_times": ["r²SCAN+rVV10 relaxation of a bulk metal in the DFT code (1 atoms): 9 s on 8 vCPUs (AMD EPYC).", "r²SCAN+rVV10 relaxation of a clean slab (64 atoms): 432 s on 16 vCPUs (AMD EPYC).", "search for sites and paths on the learned potential PET-MAD-S v1.6.0 (65 atoms): 118 s on 8 vCPUs (AMD EPYC).", "r²SCAN+rVV10 single points that steer the search in the DFT code (65 atoms): 419 s on 16 vCPUs (Intel Xeon).", "search for sites and paths on the learned potential PET-MAD-S v1.6.0, corrected to the DFT points so far, 6 runs (65 atoms): 111 to 145 s each on 8 vCPUs (AMD EPYC).", "r²SCAN+rVV10 points that settle a minimum, and its search for lower states, in the DFT code (65 atoms): 698 s on 16 vCPUs (Intel Xeon).", "r²SCAN+rVV10 points that settle a saddle, and its search for lower states, in the DFT code, 2 runs (65 atoms): 670 to 720 s each on 16 vCPUs (Intel Xeon 6975P-C).", "r²SCAN+rVV10 single point of a clean slab, with the search for lower states, in the DFT code (64 atoms): 322 s on 16 vCPUs (AMD EPYC).", "r²SCAN+rVV10 states of a free atom in the DFT code (1 atoms): 175 s on 8 vCPUs (AMD EPYC).", "r²SCAN+rVV10 single points for the adatom's vibrations in the DFT code, 2 runs (65 atoms): 167 to 183 s each on 16 vCPUs (AMD EPYC).", "PBEsol relaxation of a bulk metal in the DFT code (1 atoms): 8 s on 8 vCPUs (AMD EPYC).", "PBEsol relaxation of a clean slab, 2 runs (64 atoms): 22 to 196 s each on 16 vCPUs (AMD EPYC).", "PBEsol single point of a clean slab, with the search for lower states, in the DFT code (64 atoms): 198 s on 16 vCPUs (AMD EPYC).", "PBEsol states of a free atom in the DFT code (1 atoms): 29 s on 8 vCPUs (AMD EPYC).", "PBEsol points that settle a minimum, and its search for lower states, in the DFT code (65 atoms): 553 s on 16 vCPUs (Intel Xeon 6975P-C).", "PBEsol points that settle a saddle, and its search for lower states, in the DFT code, 2 runs (65 atoms): 362 to 568 s each on 16 vCPUs (Intel Xeon, Intel Xeon 6975P-C).", "PBEsol single points that steer the search in the DFT code (65 atoms): 25 s on 16 vCPUs (AMD EPYC).", "RPBE relaxation of a bulk metal in the DFT code (1 atoms): 7 s on 8 vCPUs (AMD EPYC).", "RPBE relaxation of a clean slab, 2 runs (64 atoms): 18 to 209 s each on 16 vCPUs (AMD EPYC).", "RPBE single point of a clean slab, with the search for lower states, in the DFT code (64 atoms): 231 s on 16 vCPUs (AMD EPYC).", "RPBE states of a free atom in the DFT code (1 atoms): 31 s on 8 vCPUs (AMD EPYC).", "RPBE points that settle a minimum, and its search for lower states, in the DFT code (65 atoms): 311 s on 16 vCPUs (Intel Xeon).", "RPBE points that settle a saddle, and its search for lower states, in the DFT code, 2 runs (65 atoms): 367 to 444 s each on 16 vCPUs (Intel Xeon, Intel Xeon 6975P-C).", "RPBE single points that steer the search in the DFT code (65 atoms): 69 s on 16 vCPUs (AMD EPYC)."]}